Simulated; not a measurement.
{"material": "amorphous Ge₂₈Sb₁₄Te₃₄Se₂₄", "nominal_atomic_percent": {"Ge": 28.0, "Sb": 14.0, "Se": 24.0, "Te": 34.0}, "how_its_cells_were_made": "A learned potential (a NEP) cooled 6 melts of about 100 atoms (starting temperature 1200 K) at 0.7 K/ps, under 0.3 GPa, and another, PET-MAD, annealed them. VASP, in r²SCAN+rVV10 without spin, then relaxed each glass's atoms and volume at 0 K. The melts were cooled under a load, which was chosen to bring six trial glasses near their measured densities. So fast a quench leaves more disorder than a real glass has, and the composition may really crystallise or unmix.", "cells": 6, "density": {"method": "The volume that VASP's r²SCAN+rVV10 gave after the learned potential's quench.", "known_error": "It was about 4% under the measured density in 32 chalcogenide glasses and films.", "g_per_cm3": 5.24}, "thermal_conductivity": {"method": "Calculated by the harmonic theory of Allen and Feldman, in r²SCAN+rVV10 without spin, by our plane-wave PAW DFT code. That relaxed each cell's atoms again at its volume, to 0.003 eV/Å, and found its force constants by perturbation theory, at 300 eV and Γ. They were interpolated to 4×4×4 wavevectors, with the long-ranged forces of the Born charges. Those forces are left out in cells 3 and 5, where the filled and empty levels at that k-point, which may be a defect's, lie within 0.5 eV, and the levels there are smeared by 0.05 eV. A mode's diffusivity sums its couplings to the others by the heat flux, and we gave that sum's delta function a Gaussian's standard deviation of 0.32 to 0.33 meV, which is four spacings of the lower half of the modes. The modes have Bose–Einstein statistics, and the structure is frozen at every temperature. Anharmonicity, the long free paths of sound waves, any electrons' heat and a film's interfaces are left out.", "known_error": "It usually reads low, and it failed its check on changes. For about 35 chalcogenide glasses and films at room temperature, it gave a median of about 0.75 of the measured value, and 0.6 to 1.15 for eight in ten. Most bulk selenides read about 0.7, as did Ge₂Sb₂Te₅, the best-measured film, while one laboratory's films and two Te-rich glasses mostly read high. It followed the changes among bulk Ge–Ga–Se glasses, but among like tellurides it did worse than assuming none. Other temperatures are unchecked, and many such glasses soften or crystallise below 600 K.", "numerical_tests": "In tests on about ten chalcogenide cells, another k-point moved the value at 300 K by up to 4%, and the recommended 500 eV by about 1% at most. Leaving out the Born charges' forces lowered it by 2 to 6%. VASP's force constants, with our own sum, gave 7% more in one cell. Twice the atoms moved GeSe₂'s by −1 ± 3%.", "cautions": ["Some of these results are doubtful; see the notes after them."], "at_300_k_w_per_m_k": 0.152, "its_standard_error_over_the_cells": 0.004, "by_cell_at_300_k_w_per_m_k": {"1": 0.15, "2": 0.152, "3": 0.138, "4": 0.154, "5": 0.165, "6": 0.151}, "thermal_diffusivity_at_300_k_mm2_per_s": 0.12, "by_temperature_w_per_m_k": {"100 K": 0.14, "150 K": 0.147, "200 K": 0.15, "250 K": 0.151, "300 K": 0.152, "400 K": 0.152, "500 K": 0.153, "600 K": 0.153}, "notes_on_the_results": {"cautions": ["In cell 3, some interpolated modes away from Γ are imaginary, and are left out."]}}, "minimum_thermal_conductivity": {"method": "Cahill and Pohl's formula, for comparison, with the speeds of sound from Voigt's averages of VASP's r²SCAN+rVV10 elastic constants. For those a learned potential proposed how the ions follow a strain.", "known_error": "It reads high. For about 35 chalcogenides, the value at 300 K was a median 1.3 times the measured one, and 1.1 to 2.1 for eight in ten. Such cells' Young's moduli average about 14% under the measured ones, so the speeds are probably a little low.", "longitudinal_and_transverse_speeds_km_per_s": [2.36, 1.29], "at_300_k_w_per_m_k": 0.27, "at_high_temperature_w_per_m_k": 0.27}, "thermodynamics": {"method": "Our harmonic sums over the same r²SCAN+rVV10 modes of our DFT code, at constant volume.", "known_error": "They weren't checked against measurements. They leave out anharmonicity, expansion, the glass transition and the configurational entropy.", "heat_capacity_j_per_g_k": {"100 K": 0.193, "150 K": 0.22, "200 K": 0.232, "250 K": 0.238, "300 K": 0.242, "400 K": 0.245, "500 K": 0.247, "600 K": 0.248}, "vibrational_entropy_at_300_k_j_per_k_and_mole_of_atoms": 45.3, "zero_point_energy_mev_per_atom": 21.7}, "vibrations": {"method": "Our sums over the same harmonic r²SCAN+rVV10 modes and Allen–Feldman diffusivities of our DFT code, with the cells pooled. A participation ratio is 1 where all atoms share a mode's energy equally.", "known_error": "They weren't checked against measurements. In four cells of various glasses, VASP's wavenumbers agreed within about 5 cm⁻¹ (root mean square). So small a cell describes the lowest band poorly, and overstates a localised mode's participation ratio.", "columns": ["per cent of the modes", "their mean diffusivity in mm²/s", "per cent of the conductivity at 300 K", "their mean participation ratio at Γ", "per cent of the infrared intensity at Γ, by the Born charges of cells 1, 2, 4 and 6"], "by_wavenumber_per_cm": {"0 to 20": [2.6, 0.506, 11.3, 0.39, 0.5], "20 to 40": [10.2, 0.288, 25.3, 0.46, 3.5], "40 to 60": [13.7, 0.2, 23.5, 0.48, 5.2], "60 to 80": [13.3, 0.143, 16.3, 0.47, 6.8], "80 to 100": [10.9, 0.101, 9.5, 0.39, 8.3], "100 to 120": [7.1, 0.065, 3.9, 0.26, 9.9], "120 to 140": [6.3, 0.052, 2.8, 0.2, 11.2], "140 to 160": [7.6, 0.044, 2.8, 0.2, 10.9], "160 to 180": [7.8, 0.039, 2.5, 0.18, 11.9], "180 to 200": [5.9, 0.025, 1.2, 0.12, 8.1], "200 to 220": [4.1, 0.014, 0.4, 0.07, 5.8], "220 to 240": [3.2, 0.007, 0.2, 0.05, 4.2], "240 to 260": [2.9, 0.008, 0.2, 0.06, 5.1], "260 to 280": [2.6, 0.007, 0.1, 0.05, 6.0], "280 to 300": [1.5, 0.004, 0.0, 0.04, 2.3], "300 to 320": [0.2, 0.0, 0.0, 0.02, 0.2]}}, "dielectric_response": {"method": "Perturbation theory in r²SCAN+rVV10 by our DFT code, on one shifted k-point, with the ions' part from the harmonic modes at Γ. One soft mode can dominate that part in a cell, so these are medians over cells 1, 2, 4 and 6.", "known_error": "These weren't checked against measurements, and defect levels in a quenched cell's gap can inflate them. In 99 chalcogenide cells the electronic constant was a median 6% above that of a method in VASP, and the static one 9%. In cells 1, 2, 4 and 6, the program warned that the k-points may be too few for this response.", "electronic_dielectric_constant": 14.4, "static_dielectric_constant": 31.1, "mean_born_charges_e": {"Ge": 2.29, "Sb": 3.24, "Se": -2.19, "Te": -1.71}}, "run_times": ["r²SCAN+rVV10 relaxation, perturbation theory with a field and Allen–Feldman sums in our DFT code, 4 runs (100 atoms): 1,005 to 1,298 s each on 16 vCPUs (AMD EPYC).", "r²SCAN+rVV10 relaxation, perturbation theory and Allen–Feldman sums in our DFT code, 2 runs (100 atoms): 976 to 1,147 s each on 16 vCPUs (AMD EPYC)."]}